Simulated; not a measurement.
{"formula": "Pd6GaSb2", "space_group": "P-62m", "property": "electric field gradients and quadrupole couplings", "method": {"name": "r²SCAN", "program": "our DFT code", "known_error": "In our tests on 74 crystals, 83 quadrupole couplings of various elements lay typically 10% from the measured ones, and within 25% four times in five, though small ones can be far off."}, "notes": ["The gradients are for atoms at rest. Vzz is the tensor's principal value of largest size. A coupling is the size of eQVzz/h, for the isotope's tabulated quadrupole moment Q (Stone, IAEA, INDC(NDS)-0833, 2021). A site's number counts its element's sites in the structure's order.", "Spin–orbit coupling is left out, which can move the gradients at and beside Sb. In our tests it moved some heavy elements' by next to nothing, and Bi's in Bi₂Se₃ by over half."], "caution": "Some of these results are doubtful; see the notes after them.", "values": {"sites": {"Pd1": {"Vzz_1e21_V_per_m2": -3.29, "asymmetry": 0.19, "isotope": "105Pd", "quadrupole_coupling_size_MHz": 52.5, "highest_NQR_line_MHz": 15.6}, "Pd2": {"Vzz_1e21_V_per_m2": 2.34, "asymmetry": 0.21, "isotope": "105Pd", "quadrupole_coupling_size_MHz": 37.3, "highest_NQR_line_MHz": 11.1}, "Ga": {"Vzz_1e21_V_per_m2": -0.47, "asymmetry": 0.0, "isotope": "69Ga", "quadrupole_coupling_size_MHz": 1.96, "highest_NQR_line_MHz": 0.982}, "Sb": {"Vzz_1e21_V_per_m2": 14.1, "asymmetry": 0.0, "Vzz_axis": "along c", "isotope": "121Sb", "quadrupole_coupling_size_MHz": 186, "highest_NQR_line_MHz": 55.7}}}, "structure": {"cell": {"a": 7.063, "c": 3.436}, "sites": [["Pd", "3f", 0.3809, 0, 0], ["Pd", "3g", 0.7376, 0, 0.5], ["Ga", "1a", 0, 0, 0], ["Sb", "2d", "1/3", "2/3", 0.5]], "relaxed_in": "r²SCAN", "starting_structure": "a calculated one from the Alexandria database"}, "ground_state": {"method": "r²SCAN", "program": "our DFT code", "energy_above_hull_meV_per_atom": 0, "magnetic_order": "none"}, "notes_on_the_results": {"notes": ["By Löwdin's projections, Sb's p orbital along the axis of Vzz holds 1.03 electrons, and the two across it 1.15 each on average. These counts move charge from anions to cations, so they compare only between sites with like neighbours, and to about 0.03 electron. In our tests an imbalance of under 0.2 electron followed the gradient poorly.", "The gradient at Pd1 and Pd2 is what is left of large parts that cancel. In our repeats of gradients over 0.3 × 10²¹ V/m² that passed our other checks, our DFT code's and VASP's sizes differed by over a quarter at 3 of 36 sites of Pd and 12 of 55 of Pt.", "At Pd1, Pd2 and Ga, a coarser mesh of k-points may change the gradient by up to a quarter, or by 0.04 × 10²¹ V/m² where it is small."]}, "run_times": {"this_property": ["Our DFT code, r²SCAN single point with electric field gradients (9 atoms, 3,456 k-points): 26 s on 16 vCPUs (AMD EPYC).", "Our DFT code, r²SCAN single point with electric field gradients (9 atoms, 1,539 k-points): 49 s on 4 vCPUs (AMD EPYC).", "Our DFT code, r²SCAN single point (9 atoms, 686 k-points): 38 s on 4 vCPUs (AMD EPYC).", "Together these used 13 vCPU-minutes."]}}